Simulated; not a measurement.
{"fragment": "SiCl4", "formula": "SiCl4", "covered_by": "Si*, 25 in the cell, or 15.8 a nm²", "face": "PtSi(011)", "about": "Part of a network of reactions for the thermal atomic layer deposition of PtSi on itself. The slab was cut from the crystal at rev-vdW-DF2's lattice (a = 5.657, b = 3.626, c = 5.967 Å), and is 8.2 Å thick, with its lowest 50% of atoms held and Si outermost. In rev-vdW-DF2 it had the lowest surface energy of 37 endings of 9 low-index faces that aren't polar, each in its smallest cell, at chemical potentials midway between those of the film's equilibria with its two neighbouring solids. In rev-vdW-DF2's tests of this slab with Cl, CO and an adatom, a finer k-mesh than the energies' moved an energy of adsorption by up to 0.02 eV (1.4%), and more held layers by 0.11 eV (9.7%), where the percentages are of those energies' mean size.", "method": "Plane-wave PAW DFT in our DFT code. rev-vdW-DF2 made the structures and vibrations, from starts that learned potentials proposed, and r²SCAN+rVV10, optB88-vdW and RPBE are single points on those structures. optB88-vdW is close kin to rev-vdW-DF2, so their agreement shows little. RPBE has no dispersion, so it binds large fragments too weakly, to the slab and to each other. A star marks what is adsorbed. Energies are electronic, with no zero-point energy unless they say so. PET-MAD ran with D3 dispersion. The slab is Pt48Si48, with its lowest 48 atoms held, in a cell of 1.58 nm² by 30 Å, with a dipole correction. Its k-mesh is 2×2 shifted for structures and 2×2 shifted for energies, which are extrapolated from a Gaussian smearing of 0.2 eV. Each energy had a search for lower electronic states. rev-vdW-DF2's also tested for a magnet, and the other methods have spin only where it found one. In a bond or a structure the slab's atoms are marked (s) and the layer's (l), and z is from the slab's highest atom under the layer alone. Atoms count as bonded within 1.22 times the sum of their covalent radii plus 0.1 Å, and hollows of different stacking aren't told apart. Wavenumbers are with the slab held still, so by the reduced mass the stretch of a bond to one of its atoms is too low, by up to about half where that atom is much the lighter. The layer is held still too, so the stretch of a heavy atom's bond to one of its light atoms can be several times too low. The layer serves as the surface. Its atoms stay near their places in the lowest arrangement found in which all touch the slab, and none of the slab's moves by over about 1.8 Å. Each energy is taken against that layer alone. Whatever the equation names is added to the whole layer. Whether such a layer would form, or last at a process's temperature, isn't tested here.", "the_layer_alone_in_rev-vdW-DF2": {"copies_by_their_bonds": {"Si to 1 Pt and 1 Si": 13, "Si to 1 Si": 7, "Si to 1 Pt and 2 Si": 2, "Si to 2 Pt and 1 Si": 2, "no bond to the slab": 1}, "contacts_of_bonding_length_between_copies": {"Si–Si": 39}, "it_rebuilds_the_face": "It moves atoms of the slab by up to about 0.8 Å."}, "known_errors": ["Against 9 binding energies of H, O and small molecules on Ru, Rh and Ir, derived from measurements, the mean absolute error was 0.33 eV (29% of the mean size) in rev-vdW-DF2, 0.49 (43%) in r²SCAN+rVV10, 0.33 (29%) in optB88-vdW and 0.29 (25%) in RPBE. In rev-vdW-DF2, all of them were too strong. RPBE's error is mostly that of NH₃ and two alkanes, which it binds too weakly or not at all. In rev-vdW-DF2, 7 differences between them of over 0.2 eV (0.61 on average) were 25% off, and 100% had the right sign. So rev-vdW-DF2 missed our pass mark (0.2 eV and 25%, with differences under 50% off and 85% right in sign). Trends between faces are barely tested. No measured case had a halogen, a precursor or a large ligand, or was on Mo or a compound.", "That check is of clean faces. Among spectators only two values were checked, water's binding among O on Ru and CO's barrier to burning among O on Rh (with 0.44 of a layer, against the measured 0.5), and the mean absolute error was 0.18 eV (20% of the mean size) in rev-vdW-DF2, 0.33 (37%) in r²SCAN+rVV10, 0.18 (21%) in optB88-vdW and 0.27 (30%) in RPBE. These are too few for a pass.", "A lower arrangement may exist. A fragment that is no step's reactant has seldom had such a start.", "Of 161 random states and tops on covered faces, a search twice as long from another seed found one lower by over 0.1 eV for 29 (18%), by 1.12 eV at most, and only a higher one for 25. It found one for 1 of the 2 that had none.", "In 14 random cases with no spin in the narrower cells, VASP's r²SCAN+rVV10 gave the saddles' heights over their two ends within 0.008 eV of this program's on average (1.0% of their mean size), and 0.04 eV at worst."], "search": "The learned potential PET-MAD relaxed 112 starts, and then 96 changes to the lowest. The starts brought the free molecule down onto the layer, so a lower form may lie behind a barrier. Another learned potential relaxed the lowest again, with more starts. DFT relaxed 5 of the proposed structures.", "reaction": "SiCl4(g) → SiCl4*", "its_energy_eV": {"covered": {"rev-vdW-DF2": -0.44, "r²SCAN+rVV10": -0.45, "optB88-vdW": -0.56, "RPBE": 0.25, "range": "0.81 eV, 191% of their mean size (0.12 eV without RPBE)", "signs": "differ, but only by RPBE's"}, "clean": {"rev-vdW-DF2": -0.39, "r²SCAN+rVV10": -0.44, "optB88-vdW": -0.51, "RPBE": 0.24}}, "rise_from_the_clean_face_eV": {"rev-vdW-DF2": -0.05, "r²SCAN+rVV10": -0.01, "optB88-vdW": -0.05, "RPBE": 0.01, "range": "0.06 eV, of values near zero (0.04 eV without RPBE)", "signs": "too near zero to tell"}, "in_rev-vdW-DF2": {"bonded": "no bond to the slab", "bonded_on_the_clean_face": "no bond to the slab", "bonds_to_the_slab_Å": "none, and the nearest contact is 3.66 Å", "own_bonds_Å": {"Cl1–Si2": 2.03, "Si2–Cl3": 2.04, "Si2–Cl4": 2.04, "Si2–Cl5": 2.04}, "bader_charge_e": -0.04, "bader_charges_e": {"Cl1": -0.71, "Si2": 2.86, "Cl3": -0.73, "Cl4": -0.73, "Cl5": -0.73}, "work_function_eV": {"the_layer_alone": 4.58, "with_it": 4.47}, "wavenumbers_cm-1": "6 14 20 32 36 42 139 141 205 206 207 393 575 579 593", "structure_Å": "Cl1 0.00 0.00 7.85; Si2 -0.34 0.33 5.87; Cl3 1.18 1.46 5.11; Cl4 -2.10 1.33 5.64; Cl5 -0.41 -1.46 4.90"}, "run_times": ["a search for a fragment's layers with the learned potential PET-MAD (124 atoms): 2,722 s on 16 vCPUs (AMD EPYC).", "anneals by molecular dynamics, and relaxations with a learned potential, and not DFT (121 atoms): 119 s on one shared H100.", "relaxations with a learned potential, and not DFT, 2 runs (121 to 126 atoms): 1 to 16 s each on one shared H100.", "rev-vdW-DF2 relaxation of a slab in our DFT code, 9 runs (121 to 126 atoms): 138 to 618 s each on 16 vCPUs (AMD EPYC).", "rev-vdW-DF2 single point on a slab in our DFT code, with a search for lower electronic states, 4 runs (121 to 126 atoms): 53 to 612 s each on 16 vCPUs (AMD EPYC).", "a search for a fragment's poses with the learned potential PET-MAD (126 atoms): 740 s on 16 vCPUs (AMD EPYC).", "r²SCAN+rVV10 single point on a slab in our DFT code, with a search for lower electronic states, 2 runs (121 to 126 atoms): 326 to 380 s each on 16 vCPUs (AMD EPYC, Intel Xeon).", "optB88-vdW single point on a slab in our DFT code, with a search for lower electronic states, 2 runs (121 to 126 atoms): 74 to 83 s each on 16 vCPUs (Intel Xeon).", "RPBE single point on a slab in our DFT code, with a search for lower electronic states, 2 runs (121 to 126 atoms): 60 to 65 s each on 16 vCPUs (AMD EPYC).", "rev-vdW-DF2 force constants of an adsorbate by finite differences in our DFT code (126 atoms): 1,329 s on 16 vCPUs (AMD EPYC)."]}